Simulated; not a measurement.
{"formula": "CaScNi2Al4", "space_group": "Amm2", "property": "relaxed structure and formation energy", "method": {"name": "r²SCAN", "program": "dft", "known_error": "On alloys and other crystals with few anions or none in our tests, it missed measured formation enthalpies by 0.05 eV per atom and volumes by 1.5% on average. Its competing phases and elements may have used any of our builds. Put on one zero, their energies agreed within 0.13 meV per atom in nine of ten, but about one magnetic run in fifty ended in another state."}, "notes": ["A learned potential took the relaxation's first steps, and DFT finished it. No distortion of lower symmetry was looked for, except any that an order of spins or orbitals brings, so the crystal may be unstable against one.", "The hull is built from a list of measured and predicted phases of these elements, in the same method. Most of those were relaxed by a learned potential and then loosely by DFT, which in a few left the potential's cell as it was.", "In our tests the cohesive energies of 22 transition metals missed by 0.4 eV per atom on average, and a compound carries its elements' errors in proportion.", "The states at the Fermi level are averaged over about 0.1 eV.", "A label such as Ni1 counts that element's sites, in the structure's order.", "Our list of phases has no other structure of this formula, so none was compared."], "structure": {"cell": {"a": 6.882, "b": 4.01, "c": 9.82}, "sites": [["Ca", "2a", 0, 0, 0], ["Sc", "2b", 0.5, 0, 0.119], ["Ni", "2a", 0, 0, 0.2757], ["Ni", "2b", 0.5, 0, 0.8468], ["Al", "4c", 0.2015, 0, 0.7166], ["Al", "4c", 0.3096, 0, 0.4013]], "relaxed_in": "r²SCAN", "before_relaxation": {"source": "a calculated one from the Open Quantum Materials Database", "space_group": "Amm2", "cell": {"a": 6.929, "b": 4.037, "c": 9.801}, "sites": [["Ca", "2a", 0, 0, 0], ["Sc", "2b", 0.5, 0, 0.1209], ["Ni", "2a", 0, 0, 0.2774], ["Ni", "2b", 0.5, 0, 0.8476], ["Al", "4c", 0.202, 0, 0.7145], ["Al", "4c", 0.309, 0, 0.4059]]}}, "values": {"formation_energy_eV_per_atom": -0.556, "energy_above_hull_meV_per_atom": 38, "cohesive_energy_eV_per_atom": 4.28, "band_gap_eV": 0.0, "states_at_fermi_level_per_eV_per_atom": 0.49, "unenhanced_sommerfeld_coefficient_mJ_per_K2_per_mol_of_atoms": 1.15, "density_g_per_cm3": 3.8, "volume_Å3_per_atom": 16.94, "magnetic_order": "none", "dimensions_of_bonding": 3, "is_polar": true, "nearest_neighbours_Å": {"Ni–Al": 2.42, "Sc–Ni": 2.67, "Ca–Ni": 2.71}, "neighbours": {"Ca": "3 Ni (1 at 2.71 and 2 at 2.98 Å) and 10 Al (4 at 3.08, 2 at 3.11 and 4 at 3.24 Å)", "Sc": "3 Ni (1 at 2.67 and 2 at 3.00 Å) and 10 Al (4 at 3.03, 2 at 3.07 and 4 at 3.21 Å)", "Ni1": "6 Al (2 at 2.46 and 4 at 2.51 Å) and 3 Ca (1 at 2.71 and 2 at 2.98 Å)", "Ni2": "6 Al (2 at 2.42 and 4 at 2.45 Å) and 3 Sc (1 at 2.67 and 2 at 3.00 Å)", "Al1": "3 Ni (1 at 2.42 and 2 at 2.51 Å), 4 Al (1 at 2.77, 2 at 2.80 and 1 at 3.18 Å), 2 Sc at 3.03 Å and 3 Ca (1 at 3.11 and 2 at 3.24 Å)", "Al2": "3 Ni (2 at 2.45 and 1 at 2.46 Å), 4 Al (1 at 2.62, 2 at 2.80 and 1 at 3.18 Å), 3 Sc (1 at 3.07 and 2 at 3.21 Å) and 2 Ca at 3.08 Å"}, "shortest_distances_of_other_pairs_Å": {"Ca–Sc": 3.63}, "lowest_mixture_of_other_formulas": [{"formula": "CaNiAl2", "space_group": "Cmcm", "share_of_atoms": 0.5, "formation_energy_eV_per_atom": -0.5, "structure_is_by_analogy": true}, {"formula": "ScNiAl2", "space_group": "Cmcm", "share_of_atoms": 0.5, "formation_energy_eV_per_atom": -0.686, "structure_is_from": "the Materials Project"}], "energy_above_that_mixture_meV_per_atom": 38}, "notes_on_the_results": {"notes": ["The formation energy is relative to fcc Ca, hcp Sc (ferromagnetic in r²SCAN, unlike the real metal; the moments lower that metal by about 40 meV per Sc atom), ferromagnetic fcc Ni and fcc Al.", "No lower state came from starting with parallel or opposed spins."]}, "run_times": {"relaxation_and_ground_state": ["The learned potential PET-OMat, first guess at the structure, which DFT may not use (8 atoms): 11 s on 4 vCPUs (AMD EPYC).", "r²SCAN single point, 8 runs (8 atoms): from 9 s (300 k-points, light settings) to 29 s (750 k-points) on 4 vCPUs (AMD EPYC), summing to 2.0 min.", "r²SCAN single point, 4 runs (16 atoms, spin-polarised, light settings): from 13 s (120 k-points) to 16 s (150 k-points) on 16 vCPUs (AMD EPYC), summing to 59 s.", "r²SCAN relaxation, 2 runs (8 atoms): 11 s (288 k-points, 6 steps) and 13 s (750 k-points, 4 steps) on 16 vCPUs (AMD EPYC).", "r²SCAN single point with band energies (8 atoms, 320 k-points, bands at 286 k-points): 12 s on 16 vCPUs (AMD EPYC).", "Together these used 34 vCPU-minutes."]}}